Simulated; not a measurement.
{"formula": "Sr2HoTaO6", "space_group": "P2_1/c", "property": "band gap under pressure", "method": {"name": "r²SCAN, from cells of slightly less and more volume with the shape and atoms relaxed, at 0 K", "program": "our DFT code", "known_error": "In our tests of r²SCAN on nine mostly stiff crystals without moments, the gap's dE/d ln V was on average 1.0 eV from the measured one and its dE/dP 7 meV per GPa, though a soft crystal's error per GPa can be many times that; none of those tests used our PAW files with 4f in the core."}, "notes": ["With 4f held in the core, the band edges are those of the other electrons, and the real crystal may have a 4f level between them.", "The slopes leave out spin–orbit coupling, which can change them.", "The remaining notes are on the crystal's structure and ground state.", "Ho is calculated as trivalent, with its 4f electrons held in the core, so their moment and levels are left out. Its PAW file is pslibrary's, regenerated with an added f projector that was set by agreement with VASP.", "The gap in r²SCAN is usually too narrow, but the 4f levels that are left out, above all Pr's and Tb's, can really lie inside a wide gap, and make the real one narrower still.", "The ground state's values with spin–orbit coupling are our DFT code's without it, plus the changes that VASP finds in r²SCAN, since our DFT code can't add it with our PAW files that hold 4f electrons in the core."], "values": {"gap_slope_with_pressure_meV_per_GPa": 14.4, "gap_slope_with_log_volume_eV": -2.22, "least_direct_gap_slope_with_log_volume_eV": -2.71, "hydrostatic_bulk_modulus_GPa": 154}, "structure": {"cell": {"a": 5.799, "b": 5.867, "c": 10.051, "beta": 125.05}, "sites": [["Sr", "4e", 0.2577, 0.035, 0.7497], ["Ho", "2a", 0, 0, 0], ["Ta", "2d", 0.5, 0, 0.5], ["O", "4e", 0.1856, 0.0224, 0.2647], ["O", "4e", 0.2672, 0.6989, 0.0403], ["O", "4e", 0.3472, 0.2261, 0.0436]], "relaxed_in": "r²SCAN", "starting_structure": "a calculated one from the Materials Project"}, "ground_state": {"method": "r²SCAN", "program": "our DFT code", "energy_above_hull_meV_per_atom": 0, "band_gap_eV": 4.43, "band_gap_with_spin_orbit_eV": 4.35, "magnetic_order_without_4f_moments": "none"}, "notes_on_the_results": {"notes": ["With 2% less and more volume (steps of 0.02 in ln V), and the shape and atoms relaxed, the pressure changes by +3.21 and −2.94 GPa, which is a bulk modulus of 154 GPa. Each 1% of volume changes a by 0.32%, b by 0.33% and c by 0.33%, and the angles too.", "The r²SCAN gap changes by +43 meV when squeezed and by −46 meV when stretched, so dE/d ln V is −2.22 eV and dE/dP is 14.4 meV per GPa.", "The least direct gap changes by +51 meV when squeezed and by −58 meV when stretched, so its dE/d ln V is −2.71 eV and its dE/dP is 17.6 meV per GPa."]}, "run_times": {"this_property": ["Our DFT code, r²SCAN relaxation in a fixed cell, 7 runs (20 atoms, 150 k-points): from 19 s (2 steps) to 29 s (4 steps) on 16 vCPUs (AMD EPYC), summing to 2.8 min.", "Our DFT code, r²SCAN single point with band energies, 3 runs (20 atoms, 36 k-points, bands at 60 k-points): 11 to 14 s each on 16 vCPUs (AMD EPYC), summing to 37 s.", "Together these used 55 vCPU-minutes."]}}